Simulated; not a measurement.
{"formula": "Sr2TaMoO6", "space_group": "Fm-3m", "property": "electronic permittivity and Born charges", "method": {"name": "HSE06 perturbation theory, with the ions held, on the structure from r²SCAN+U (U = 2.7 eV on Mo), in its magnetic order and averaged over that order's domains", "program": "dft", "known_error": "In our tests of HSE06 on 15 magnetic insulators, beside four in which it gave no value or didn't finish, the electronic permittivity was typically 6% from the measured one, and no crystal's mean error was much over 10%, except in two compounds of Eu, whose values were 20 and 51% too high, but no tested crystal had a moment on a 4d or 5d metal."}, "notes": ["The indices and the reflectance, at normal incidence, hold well below the gap and above the vibrations, and the polarisability is by Clausius and Mossotti's relation.", "Tensors have x along a and y in the plane of a and b, and a Born tensor is that of the atom at its site's listed position, with a row for each direction of the field.", "The values leave out spin–orbit coupling.", "The remaining notes are on the crystal's structure and ground state.", "The gap in r²SCAN+U may be too narrow, but a U on Mo or W can also open a gap in a crystal that is really a metal.", "r²SCAN+U can choose the wrong magnetic order, or give one to a crystal that really has none."], "caution": "Some of these results are doubtful; see the notes after them.", "structure": {"cell": {"a": 8.101}, "sites": [["Sr", "8c", 0.25, 0.25, 0.25], ["Ta", "4a", 0, 0, 0], ["Mo", "4b", 0.5, 0.5, 0.5], ["O", "24e", 0.2433, 0, 0]], "relaxed_in": "r²SCAN+U (U = 2.7 eV on Mo)", "starting_structure": "a calculated one from the Alexandria database"}, "values": {"electronic_permittivity": 5.29, "refractive_index": 2.3, "principal_refractive_indices": [2.299, 2.299, 2.299], "birefringence": 0.0, "reflectance_below_the_gap": 0.155, "electronic_polarisability_Å3_per_formula_unit": 18.7, "electronic_permittivity_tensor": [[5.29, 0, 0], [0, 5.29, 0], [0, 0, 5.29]], "born_charges_e": [{"site": "Sr", "mean": 2.64}, {"site": "Ta", "mean": 7.76}, {"site": "Mo", "mean": 3.19}, {"site": "O", "mean": -2.7, "tensor": [[-4.85, 0, 0], [0, -1.63, 0], [0, 0, -1.63]]}]}, "ground_state": {"method": "r²SCAN+U", "program": "dft", "energy_above_hull_meV_per_atom": 22, "magnetic_order": "antiferromagnetic"}, "notes_on_the_results": {"notes": ["The structure's stability wasn't tested in HSE06. In r²SCAN+U a vibration at Γ is imaginary, at 149i cm⁻¹.", "The remaining notes are on the crystal's structure and ground state.", "The crystal lies 22 meV per atom above another structure of this formula, one from Alexandria in space group P2_1/c."]}, "run_times": {"this_property": ["HSE06 single point (20 atoms, 3×3×3 k-mesh, spin-polarised): 11 s on 16 vCPUs (AMD EPYC).", "HSE06 DFPT permittivity and Born charges with their ground state (20 atoms, 3×3×3 k-mesh, further k-points of its own for the field's response, spin-polarised): 96 s on 32 vCPUs (AMD EPYC).", "Together these used 54 vCPU-minutes."]}}